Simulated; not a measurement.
{"formula": "Rb2LiCl3", "space_group": "Cmcm", "property": "band gap", "method": {"name": "HSE06, without phonons or spin–orbit coupling, but for the values that name the coupling", "program": "dft"}, "structure": {"cell": {"a": 4.025, "b": 22.087, "c": 7.366}, "sites": [["Rb", "4c", 0, 0.0044, 0.25], ["Rb", "4c", 0, 0.8253, 0.25], ["Li", "4c", 0, 0.6512, 0.25], ["Cl", "4c", 0, 0.2092, 0.25], ["Cl", "8f", 0, 0.4132, 0.0039]], "relaxed_in": "r²SCAN+rVV10", "starting_structure": "a calculated one, made by putting other elements into a structure from the Materials Project or the Crystallography Open Database and relaxing it with the learned potential PET-OMat"}, "values": {"band_gap_eV": 6.58, "gap_type": "direct", "valence_top_at": "Γ", "conduction_bottom_at": "Γ", "least_direct_gap_eV": 6.58, "band_gap_with_spin_orbit_eV": 6.56}, "ground_state": {"method": "r²SCAN+rVV10", "program": "dft", "energy_above_hull_meV_per_atom": 2, "band_gap_eV": 5.84, "magnetic_order": "none"}, "notes_on_the_results": {"notes": ["The gap with spin–orbit coupling is HSE06's, less the 0.02 eV that the coupling takes from the gap in r²SCAN on this structure."], "on_the_method": {"known_error": "In our tests on 19 halides to which it gave over 6 eV, HSE06 was 2 eV narrower than the measured gap on average."}}, "run_times": {"this_property": ["HSE06 single point with band energies (12 atoms, 36 k-points, bands at 5 k-points): 19 s on 16 vCPUs (Intel Xeon).", "r²SCAN single point, 2 runs (12 atoms): 11 s (135 k-points) and 16 s (36 k-points) on 4 vCPUs (Intel Xeon).", "r²SCAN single point with band energies (12 atoms, 36 k-points, bands at 62 k-points): 7 s on 16 vCPUs (Intel Xeon).", "r²SCAN single point with band energies (12 atoms, 36 k-points, bands at 16 k-points): 20 s on 4 vCPUs (Intel Xeon).", "r²SCAN+SOC single point with band energies (12 atoms, 36 k-points, with a search for the band edges over many further k-points): 10 s on 16 vCPUs (Intel Xeon).", "Together these used 13 vCPU-minutes.", "Of these, the runs added for a study of the band edges with spin–orbit coupling (methods run: r²SCAN, r²SCAN+SOC) used 7.7 vCPU-minutes.", "A calculation may also rest on runs that weren't added for it."]}}